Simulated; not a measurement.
{"material": "amorphous HfTiO₄ on 4H-SiC", "family": "amorphous insulators on GaN and silicon carbide", "design": {"channel": "4H-SiC", "host": "Hf", "guest": "Ti", "share": 0.5, "nitrogen": 0}, "what": "one cell of amorphous HfTiO₄", "formula": "Hf17Ti17O68", "method": "Quenched from the melt with the learned potential PET-MAD, which also gave the vibrations, and relaxed with its cell in r²SCAN (our DFT code). The gap with vibrations is from one snapshot, so its difference from the gap at rest is noisy. A gap is at Γ. It passes over one filled level for every 20 anions, and up to as many empty ones that are spread over fewer than ten atoms. The optical permittivity is from r²SCAN in VASP.", "check_against_measurements": {"summary": "Barriers for holes were compared with 18 photoemission values from three groups, mostly of simple oxides on GaN. A change of insulator within one group's values was 0.63 eV off, against 1.03 eV for predicting no change, but among the metal oxides alone it was hardly better than predicting no change. Barriers for electrons failed the same check (1.6 eV off, no better than no change), and oxynitrides, the interface's own dipole and the other properties are unchecked.", "properties": {"barrier for holes": {"bar": "missed, with an error in a change of 0.63 eV, where 0.5 was allowed and predicting no change gives 1.03", "least_change_taken_as_resolved": "0.65 eV"}}, "failed": {"barrier for electrons": "an error in a change of 1.63 eV, against a bar of 0.50 and 1.60 for predicting no change"}}, "known_limit": "Against 12 measured cases on GaN and SiC, ten of this method's conduction edges were within about 0.8 eV, as often high as low. MgO's was about 3 eV too low, and that of an oxide of Al and Ti 1.5 eV too high. So a change in the barrier for electrons between insulators was no better than predicting none.", "caveats": ["By our own rule, a cell is partly crystallised if its cations' strongest Bragg peak is over half a perfect crystal's. Glassy ones have 0.15 to 0.4 of it, and some lie between.", "The hybrid's gaps of these glasses can miss those of real films by about 2 eV either way. Silica's is 9.9 eV against a measured 8.9 (Afanas'ev and Stesmans, 2000), and MgO's barriers on GaN are 2.3 eV for holes and 0.1 for electrons, against a measured 1.2 and 2.8 (Supardan and colleagues, 2019)."], "quench_ps": 14.1, "partly_crystallised": false, "density_g_cm3": 6.179, "optical_permittivity_zz": 4.331, "gap_ev": {"r2scan": 3.6, "hse06": 4.717, "dielectric_dependent_pbe0": 5.299, "dielectric_dependent_pbe0_with_vibrations": 5.129}, "cations": {"Hf": {"anions_around": 6.529, "median_bond_angstrom": 2.11}, "Ti": {"anions_around": 5.353, "median_bond_angstrom": 1.921}}, "largest_force_left_ev_angstrom": 0.048, "structure_from_learned_potential": {"lattice_angstrom": [[11.015, 0.0, 0.0], [0.0, 11.015, 0.0], [0.0, 0.0, 11.015]], "sites_fractional": [["O", 0.7298, 0.4242, 0.1016], ["O", 0.9467, 0.5134, 0.0144], ["O", 0.3238, 0.1962, 0.12], ["O", 0.1867, 0.5638, 0.4097], ["Ti", 0.1331, 0.5199, 0.2634], ["Ti", 0.3664, 0.68, 0.7596], ["O", 0.2612, 0.2134, 0.5517], ["Ti", 0.5536, 0.4693, 0.7136], ["O", 0.735, 0.5067, 0.7038], ["O", 0.829, 0.8205, 0.2145], ["Hf", 0.3441, 0.6366, 0.4593], ["O", 0.4076, 0.8091, 0.8568], ["Ti", 0.1573, 0.1266, 0.1366], ["O", 0.2088, 0.0406, 0.9841], ["O", 0.9988, 0.4288, 0.2443], ["Hf", 0.4399, 0.2847, 0.5241], ["Hf", 0.4039, 0.3831, 0.1176], ["Ti", 0.4504, 0.99, 0.6446], ["O", 0.2604, 0.4423, 0.2013], ["Hf", 0.1538, 0.8468, 0.5282], ["O", 0.2699, 0.7874, 0.3782], ["Ti", 0.7458, 0.0732, 0.2403], ["O", 0.1189, 0.0325, 0.5033], ["Hf", 0.4633, 0.0966, 0.2198], ["O", 0.5688, 0.7556, 0.1099], ["O", 0.1913, 0.4842, 0.6698], ["O", 0.0168, 0.1433, 0.7336], ["O", 0.2983, 0.7274, 0.6089], ["O", 0.426, 0.4743, 0.4505], ["O", 0.0654, 0.9685, 0.1643], ["O", 0.4218, 0.3571, 0.6914], ["O", 0.8516, 0.0332, 0.3534], ["O", 0.7611, 0.1365, 0.8309], ["Hf", 0.2759, 0.4005, 0.8103], ["O", 0.9562, 0.4948, 0.5279], ["O", 0.2959, 0.0006, 0.2651], ["O", 0.6119, 0.8995, 0.9057], ["O", 0.7896, 0.0184, 0.0701], ["O", 0.6739, 0.6038, 0.2484], ["O", 0.8142, 0.2225, 0.1887], ["Ti", 0.6464, 0.256, 0.9331], ["Ti", 0.5869, 0.5219, 0.389], ["Hf", 0.3633, 0.1471, 0.9306], ["Hf", 0.1989, 0.8384, 0.2195], ["O", 0.3365, 0.017, 0.7833], ["O", 0.556, 0.8681, 0.6145], ["O", 0.5084, 0.1291, 0.5902], ["Ti", 0.0391, 0.5373, 0.6598], ["O", 0.9645, 0.6325, 0.8137], ["Hf", 0.9227, 0.3503, 0.1023], ["Ti", 0.7407, 0.9929, 0.9074], ["O", 0.6221, 0.4004, 0.8607], ["O", 0.3178, 0.9672, 0.5509], ["O", 0.8332, 0.3161, 0.9249], ["O", 0.306, 0.8221, 0.0687], ["O", 0.5232, 0.6326, 0.6565], ["O", 0.875, 0.8972, 0.8897], ["O", 0.5098, 0.6885, 0.3831], ["Ti", 0.4838, 0.8531, 0.0082], ["Hf", 0.8199, 0.4987, 0.8687], ["O", 0.5396, 0.1542, 0.8688], ["O", 0.3936, 0.1904, 0.3643], ["O", 0.7225, 0.6276, 0.9535], ["Hf", 0.0909, 0.6175, 0.9718], ["O", 0.1253, 0.9108, 0.7326], ["O", 0.7382, 0.8159, 0.4431], ["O", 0.6979, 0.593, 0.4926], ["O", 0.958, 0.4084, 0.7567], ["Hf", 0.9502, 0.8056, 0.734], ["Ti", 0.658, 0.7371, 0.5903], ["O", 0.9395, 0.8979, 0.5702], ["O", 0.6248, 0.1715, 0.3064], ["O", 0.3886, 0.3284, 0.9445], ["O", 0.8227, 0.2618, 0.6156], ["O", 0.5267, 0.4045, 0.2595], ["O", 0.6003, 0.9612, 0.2444], ["Ti", 0.894, 0.2433, 0.7585], ["O", 0.4859, 0.5304, 0.0546], ["O", 0.0573, 0.707, 0.6157], ["Hf", 0.2267, 0.8779, 0.8961], ["O", 0.0527, 0.226, 0.068], ["Ti", 0.6363, 0.5784, 0.0821], ["O", 0.453, 0.0108, 0.0491], ["O", 0.5649, 0.2385, 0.0944], ["O", 0.2146, 0.6928, 0.8423], ["O", 0.1401, 0.1807, 0.2971], ["O", 0.4115, 0.5363, 0.8191], ["Ti", 0.2367, 0.1127, 0.4056], ["Hf", 0.791, 0.425, 0.5446], ["Ti", 0.895, 0.8847, 0.4152], ["Hf", 0.9268, 0.8893, 0.0791], ["O", 0.732, 0.4002, 0.3677], ["Hf", 0.6493, 0.7825, 0.2815], ["O", 0.1866, 0.4732, 0.9486], ["O", 0.236, 0.2225, 0.8071], ["O", 0.065, 0.8098, 0.9787], ["O", 0.1254, 0.6624, 0.162], ["O", 0.0485, 0.831, 0.3675], ["Hf", 0.1816, 0.0962, 0.6792], ["O", 0.5982, 0.3869, 0.5603], ["Ti", 0.6737, 0.3244, 0.2325], ["O", 0.7775, 0.7634, 0.6923]]}, "structure_after_r2scan": {"lattice_angstrom": [[10.838, -0.275, 0.088], [-0.275, 11.26, -0.007], [0.088, -0.007, 10.876]], "sites_fractional": [["O", 0.7242, 0.4281, 0.0976], ["O", 0.9433, 0.5131, 0.0174], ["O", 0.3233, 0.188, 0.1211], ["O", 0.1898, 0.5617, 0.4199], ["Ti", 0.1368, 0.5141, 0.273], ["Ti", 0.3566, 0.6722, 0.762], ["O", 0.2582, 0.2101, 0.5517], ["Ti", 0.5513, 0.4733, 0.7141], ["O", 0.7372, 0.5093, 0.7026], ["O", 0.8295, 0.8154, 0.2121], ["Hf", 0.35, 0.6392, 0.4713], ["O", 0.4077, 0.8068, 0.8519], ["Ti", 0.1523, 0.1211, 0.1357], ["O", 0.2034, 0.0349, 0.9829], ["O", 0.9988, 0.4227, 0.2448], ["Hf", 0.4395, 0.2853, 0.5211], ["Hf", 0.401, 0.3744, 0.1273], ["Ti", 0.4521, 0.9946, 0.6422], ["O", 0.2584, 0.4294, 0.2134], ["Hf", 0.1577, 0.8441, 0.5285], ["O", 0.2751, 0.781, 0.3784], ["Ti", 0.7482, 0.0774, 0.239], ["O", 0.1169, 0.0248, 0.5034], ["Hf", 0.4637, 0.0919, 0.2176], ["O", 0.5673, 0.7568, 0.1024], ["O", 0.2128, 0.5109, 0.6832], ["O", 0.0107, 0.1455, 0.7271], ["O", 0.2991, 0.7396, 0.6148], ["O", 0.4246, 0.4792, 0.4493], ["O", 0.0631, 0.9679, 0.17], ["O", 0.4182, 0.361, 0.6905], ["O", 0.8537, 0.0327, 0.3494], ["O", 0.7612, 0.1385, 0.8319], ["Hf", 0.2749, 0.3983, 0.8186], ["O", 0.9675, 0.4937, 0.5346], ["O", 0.2948, 0.9964, 0.2694], ["O", 0.6152, 0.9093, 0.8991], ["O", 0.796, 0.0179, 0.0699], ["O", 0.669, 0.6081, 0.2461], ["O", 0.8163, 0.2279, 0.1824], ["Ti", 0.6433, 0.2566, 0.9285], ["Ti", 0.5881, 0.5226, 0.389], ["Hf", 0.3607, 0.1472, 0.9286], ["Hf", 0.1977, 0.8337, 0.2233], ["O", 0.3341, 0.0155, 0.7832], ["O", 0.5534, 0.8742, 0.6074], ["O", 0.5074, 0.1361, 0.5867], ["Ti", 0.0491, 0.5431, 0.6669], ["O", 0.9601, 0.6313, 0.8133], ["Hf", 0.9344, 0.3459, 0.0952], ["Ti", 0.7527, 0.9951, 0.9034], ["O", 0.6203, 0.4006, 0.8603], ["O", 0.3187, 0.9707, 0.548], ["O", 0.8316, 0.3172, 0.9238], ["O", 0.3075, 0.8243, 0.0673], ["O", 0.5094, 0.6302, 0.6429], ["O", 0.8837, 0.8982, 0.8849], ["O", 0.5168, 0.6938, 0.3913], ["Ti", 0.4834, 0.8557, 0.0048], ["Hf", 0.8171, 0.498, 0.872], ["O", 0.5333, 0.1625, 0.8546], ["O", 0.3939, 0.1911, 0.3605], ["O", 0.7223, 0.6266, 0.9497], ["Hf", 0.0935, 0.6159, 0.9837], ["O", 0.119, 0.9087, 0.7346], ["O", 0.7379, 0.8181, 0.4377], ["O", 0.7023, 0.5948, 0.4909], ["O", 0.9724, 0.4101, 0.7643], ["Hf", 0.9404, 0.7976, 0.7312], ["Ti", 0.6466, 0.7421, 0.5798], ["O", 0.9372, 0.8899, 0.5678], ["O", 0.6267, 0.1709, 0.3046], ["O", 0.383, 0.3276, 0.949], ["O", 0.8194, 0.2745, 0.6182], ["O", 0.5276, 0.3934, 0.2668], ["O", 0.6011, 0.9615, 0.2413], ["Ti", 0.8957, 0.2501, 0.7569], ["O", 0.4771, 0.5259, 0.0659], ["O", 0.0562, 0.7069, 0.6147], ["Hf", 0.2269, 0.8772, 0.894], ["O", 0.0574, 0.2231, 0.0618], ["Ti", 0.6331, 0.5754, 0.0815], ["O", 0.4541, 0.0119, 0.0437], ["O", 0.5647, 0.2346, 0.0904], ["O", 0.2071, 0.695, 0.8475], ["O", 0.1374, 0.175, 0.2969], ["O", 0.4171, 0.5378, 0.826], ["Ti", 0.2343, 0.1106, 0.4047], ["Hf", 0.7931, 0.4328, 0.5414], ["Ti", 0.8979, 0.8873, 0.4104], ["Hf", 0.9276, 0.889, 0.0776], ["O", 0.739, 0.408, 0.3622], ["Hf", 0.6462, 0.7854, 0.2743], ["O", 0.184, 0.4734, 0.9562], ["O", 0.2352, 0.22, 0.8062], ["O", 0.0659, 0.8028, 0.9948], ["O", 0.1372, 0.6518, 0.1697], ["O", 0.0513, 0.827, 0.365], ["Hf", 0.1756, 0.0926, 0.6809], ["O", 0.5974, 0.3915, 0.5554], ["Ti", 0.6774, 0.326, 0.2308], ["O", 0.7636, 0.7611, 0.6898]]}, "run_times": ["r²SCAN and HSE06 on the channel's crystal in our DFT code (8 atoms): 8 s on 16 vCPUs (Intel Xeon).", "melt, quench and vibrations of the glass with PET-MAD, 6 runs (102 atoms): 2,140 to 2,190 s each on 4 vCPUs (AMD EPYC).", "r²SCAN relaxation of the glass in our DFT code, 6 runs (102 atoms): 198 to 529 s each on 16 vCPUs (AMD EPYC, Intel Xeon).", "levels of the glass in our DFT code, once with HSE06 and twice with dielectric-dependent PBE0, 6 runs (102 atoms): 435 to 1,007 s each on 16 vCPUs (AMD EPYC, Intel Xeon).", "melt and quench of the insulator on the channel with PET-MAD, 10 runs (276 atoms): 799 to 1,924 s each on 16 vCPUs (AMD EPYC, Intel Xeon).", "r²SCAN relaxation of the stack in our DFT code, 10 runs (372 atoms): 193 to 363 s each on 16 vCPUs (AMD EPYC, Intel Xeon)."]}